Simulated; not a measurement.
{"formula": "TaWRh6", "space_group": "P4/mmm", "property": "plasma frequency and Fermi velocity", "method": {"name": "r²SCAN", "program": "The DFT code and BoltzTraP2 26.3.1", "known_error": "In our tests on 28 metals, its plasma frequencies missed the measured ones by 13% in the median and were mostly too high, most of all in the magnets Fe and FeSn, at 1.7 and 2.6 times the measured."}, "notes": ["BoltzTraP2 interpolated the bands from 440 irreducible k-points. The sums over the Fermi surface are at 300 K, without spin–orbit coupling. The plasma frequency is Drude's, unscreened. All electrons are taken to have one mean free path λ, which isn't calculated. Correlations that make electrons heavier are left out."], "structure": {"cell": {"a": 5.443, "c": 3.848}, "sites": [["Ta", "1a", 0, 0, 0], ["W", "1c", 0.5, 0.5, 0], ["Rh", "2f", 0, 0.5, 0], ["Rh", "4k", 0.2536, 0.2536, 0.5]], "relaxed_in": "r²SCAN", "starting_structure": "a calculated one from the Alexandria database"}, "values": {"plasma_frequency_eV": 5.21, "rms_fermi_velocity_1e5_m_per_s": 5.32, "resistivity_times_mean_free_path_1e-16_ohm_m2": 10.2, "lowest_plasma_frequency_eV": 4.93, "highest_plasma_frequency_eV": 5.34, "resistivity_times_mean_free_path_along_best_axis_1e-16_ohm_m2": 9.78, "resistivity_times_mean_free_path_along_worst_axis_1e-16_ohm_m2": 11.2}, "ground_state": {"method": "r²SCAN", "program": "dft", "energy_above_hull_meV_per_atom": 16, "magnetic_order": "none"}, "notes_on_the_results": {"notes": ["The plasma frequency is 5.34 eV in the ab plane and 4.93 along c, with a root mean square of 5.21. On their own k-mesh, these sums have 0.52 states per eV and atom at the Fermi level.", "The resistivity times λ is 9.78 × 10⁻¹⁶ Ω m² in the ab plane and 11.2 along c, with a harmonic mean of 10.2."]}, "run_times": {"this_property": ["r²SCAN single point with band energies, 2 runs (8 atoms, 350 k-points): 14 s (bands at 180 k-points) and 15 s (bands at 80 k-points) on 4 vCPUs (AMD EPYC).", "r²SCAN single point with band energies, 3 runs (8 atoms, 350 k-points): from 9 s (bands at 440 k-points) to 12 s (bands at 320 k-points) on 16 vCPUs (AMD EPYC), summing to 32 s.", "BoltzTraP2, band interpolation and Boltzmann transport, 3 runs (8 atoms): from 8 s (7 bands, 80 irreducible k-points) to 10 s (8 bands, 440 irreducible k-points) on 4 vCPUs (AMD EPYC), summing to 27 s.", "Together these used 12 vCPU-minutes."]}}